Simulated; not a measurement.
{"formula": "In2Te3", "space_group": "I4_1md", "property": "point defect", "of": {"defect": "F on Te's site", "site": ["Te", "8b", 0, 0.2385, 0.2251]}, "method": {"name": "HSE06 supercell at one k-point, with the atoms held where r²SCAN+rVV10 left them after a search in PBEsol, and corrected for its size", "program": "VASP 6.6.1, with our DFT code for the band gap and the permittivities, and pydefect 0.10.1 for the correction"}, "notes": ["Charges from +1 to −1 were calculated, in a supercell of 50 atoms whose images lie 12.4 Å apart. There, at one mean-value k-point, away from Γ, VASP relaxed 13 defect structures with PBEsol, and then, with r²SCAN+rVV10, the best at each charge that the defect held. A relaxation stops, often at its first step in the second functional, once it is predicted to gain under 4 meV more in the first or 8 meV in the second, and that gain is counted. One that runs out of steps may have up to 50 meV left. The size correction (after Kumagai and Oba) uses a static permittivity of 8.1 to 9.8 by axis. Of two sites it is on the one that is lowest at a charge of +1, by 0.16 eV in PBEsol. Its other charges were started only there, and on another site its levels may differ.", "Only the nearest neighbours are listed, so longer bonds may be left out.", "The remaining notes are on the crystal's structure and ground state.", "The gap in r²SCAN+rVV10 is typically 20 to 30% too narrow, by our tests.", "With spin–orbit coupling a gap in r²SCAN+rVV10 is usually too narrow, so it needn't be nearer the real one than the gap without."], "caution": "The crystal's structure or ground state is in some doubt; see the notes after the results.", "structure": {"cell": {"a": 8.071, "c": 12.424}, "sites": [["In", "8b", 0, 0.2342, 0], ["Te", "4a", 0, 0, 0.6119], ["Te", "8b", 0, 0.2385, 0.2251]], "relaxed_in": "r²SCAN+rVV10", "starting_structure": "a calculated one from the Alexandria database"}, "values": {"host_band_gap_eV": 1.92, "stable_charges": [1, -1], "transition_levels": [{"charges": "+1/-1", "above_valence_band_eV": 0.98, "below_conduction_band_eV": 0.94}]}, "ground_state": {"method": "r²SCAN+rVV10", "program": "our DFT code", "energy_above_hull_meV_per_atom": 39, "magnetic_order": "none"}, "notes_on_the_results": {"notes": ["VASP then ran HSE06 on four of the defect's structures and on the perfect cell, with the atoms held. Those are the states that were stable in r²SCAN or might become so, and the hybrid hasn't tested any other charge. The valence-band top is the perfect cell's highest level, moved by r²SCAN's step from its k-point to the true top, and the gap of 1.9 eV is HSE06's by our DFT code. These values leave out spin–orbit coupling, which narrows the ground state's gap by 0.21 eV.", "As the Fermi level rises through the gap, the defect's charge goes from +1 to −1. (+1/−1) lies 0.98 eV above the valence-band top and 0.94 eV below the conduction-band bottom. It takes more than one electron at once (negative U), and there the charge 0 lies 0.27 eV higher.", "Counting from the valence-band top, the study from r²SCAN+rVV10's energies, in the same gap, has (+1/−1) at 0.84 eV.", "At a charge of +1, it has 2 In at 2.16 Å, where Te had 3 In at 2.80 to 2.85 Å (of which 1 In is now 3.83 Å away), and lies 1.3 Å off the site, and one In atom has moved 0.9 Å away from the defect's site. At a charge of −1, it has 2 In at 2.10 to 2.31 Å, where Te had 3 In at 2.80 to 2.85 Å (of which 1 In is now 3.34 Å away), and lies 1.5 Å off the site, and 2 In atoms have moved 0.7 to 0.8 Å off their sites.", "The remaining notes are on the crystal's structure and ground state.", "The crystal lies 39 meV per atom above another structure of this formula, one from our own calculations in space group Cc."], "on_the_method": {"known_error": "Twenty donors' levels were 0.13 eV from measured ones on average, but the eight deeper than 0.1 eV were 0.3 off and the worst 1.2."}}, "run_times": {"this_property": ["Our DFT code, r²SCAN single point, 2 runs (10 atoms): 11 s (3×3×3 k-mesh) and 19 s (5×5×5 k-mesh) on 4 vCPUs (AMD EPYC).", "Our DFT code, r²SCAN single point with band energies, 2 runs (10 atoms, 3×3×3 k-mesh): 14 s (bands at 8 k-points) and 30 s (bands at 37 k-points) on 4 vCPUs (AMD EPYC).", "Our DFT code, HSE06 single point with band energies (10 atoms, 3×3×3 k-mesh, bands at 1 k-point): 50 s on 16 vCPUs (AMD EPYC).", "Our DFT code, r²SCAN single point with band energies (10 atoms, 75 k-points, bands at 4 k-points): 13 s on 4 vCPUs (AMD EPYC).", "Our DFT code, r²SCAN DFPT Γ-point phonons, permittivity and Born charges with their ground state (10 atoms, 75 k-points, further k-points of its own for the field's response): 72 s on 16 vCPUs (AMD EPYC).", "pydefect, finite-size charge corrections, 16 runs: 2 to 5 s each on 4 vCPUs, summing to 45 s.", "Its runs, timed or not, include those on the perfect crystal, and the semilocal search for the defect's structures."]}}